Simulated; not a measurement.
{"property": "core-level binding energies and their shifts (XPS)", "surface": "bare MgO(100)", "species": "Hhfac (hexafluoroacetylacetone (enol)), after a reaction on the surface. It is split into C5HF6O2 (bonded to the surface's Mg) and H (bonded to the surface's O). Within the adsorbate 1 O–H bond opened.", "structure_from": "r²SCAN+rVV10 in our DFT code relaxed it, after a search with a learned potential. That search was for the whole adsorbate and met this product on the way, so other products may lie lower, and the barrier to it wasn't calculated. In that functional it lies at -2.21 eV from the clean slab and the free adsorbate.", "series": ["Core levels of the products of the adsorption of Hhfac on bare oxides, changing the oxide"], "slab": "The slab was cut from the bulk crystal, with 3 planes, of which the lowest is held. Its back is bare and relaxed. Here its cell has 48 Mg, 50 O, 5 C, 6 F and 2 H in all, on 1.41 nm², which makes 0.71 of the added species per nm².", "definition": "A binding energy is the energy that takes one electron out of that atom's core shell, with the other electrons relaxed and the nuclei held, as in the main line of an X-ray photoelectron spectrum (XPS). It counts from the clean face's vacuum level, with the substrate's own lines held where they are on the clean face, as spectra are aligned in practice. A measured spectrum counts from the sample's Fermi level, and so lies several eV lower, so it's the distances between the lines here, the substrate's included, that compare with one. A shift is this line less the other, so that a positive one is a higher binding energy. Its initial-state part is the change in the depth of the shell's Kohn–Sham level without a hole, and its final-state part is the rest, which is negative where the hole is better screened. Satellites, multiplets and vibrations are left out.", "method": "Plane-wave PAW DFT in VASP 6.6.1, in r²SCAN, HSE06 and PBEsol, all on that one structure, with a cutoff of 450 eV, real-space projectors, Gaussian smearing of 0.05 eV, the Γ point, and the Coulomb kernel cut off across the vacuum. The PAW files are Mg_GW, O, C, F and H. Each energy is the difference of two self-consistent total energies, with and without the hole (ΔSCF). The hole is spherical and has no spin, and the rest of the core is frozen. The runs have no spin. The electron leaves the slab. Our own classical correction turns the thin slab, with a hole in every cell, into a thick solid with one hole. It treats the hole as a charge in a layered dielectric (after Komsa and Pasquarello, Phys. Rev. Lett. 110, 095505, 2013), whose permittivity is the slab's own answer to a field in r²SCAN. With a hole the bands' fillings are held, with few or no empty bands, so VASP's warnings of too few bands and of their order are expected. The energy is minimised until a step gains under 3 meV, or for at most 16 steps (twice, if those still gain over 30), in PBEsol from the ground state's orbitals, and then in each other functional from the last one's. That aims at the state which grows out of the ground state, though where the hole pulls an empty level down, electrons can drift into it. Charges are Bader's, from critic2, and count the hole's own. They're only a rough guide to a shift, since a hole makes its atom's basin swell, and the border between two atoms of one element moves easily. So a species' gain of Bader electrons overstates what the hole draws from the slab, most of all where its atom is bonded to the surface. A bond here is a distance within about 0.4 Å of the sum of two covalent radii.", "scale": "The calculation gives only differences, so each functional is made to match one measured line of each element, which no shift depends on: O 1s at 539.9 eV in H2O gas (as given by Ozaki et al., 2016); F 1s at 694.31 eV in HF gas (as given by Beach, 1985); C 1s at 290.84 eV in CH4 gas (as given by Wang and Chong, 2025); Mg 2p3/2 at 49.5 eV from the Fermi level in magnesium (as given by the X-Ray Data Booklet), with HSE06 made to match r²SCAN on MgCp2 gas instead. ", "known_errors": "Our lab check was on OH, water and small molecules on oxides, half of them on TiO₂. r²SCAN missed 14 measured shifts between two lines of one element in one sample by 0.30 eV on average, or 11% of their mean size (HSE06 by 0.31 eV and PBEsol by 0.29 eV), and by 1.1 at most, and had the right sign in 14 of the 14 of 0.2 eV or more. It missed 4 distances between lines of unlike elements by 0.34 eV on average, or 0.16% (HSE06 by 0.26 eV and PBEsol by 0.53 eV), and by 0.5 at most. That met our own marks. It had no case like this one, with such a species on this sort of substrate, so these values' errors may be larger. The scale of Mg is set in a metallic crystal, and carries over to other materials less well. On such scales r²SCAN's binding energies of gases were off from measurements by -0.1 to +0.1 eV for Sn, -1.2 to -0.3 eV for Ti, -1.1 to -0.3 eV for Cr, +0.3 to +0.4 eV for Fe and +0.2 to +0.9 eV for Co (at most 0.3%), and no other element was tested. A distance between such a line and another element's has that error too, and shifts between like compounds should be surer. On the molecules by which we chose the PAW files, r²SCAN's shifts differed on average from those of all-electron PySCF, whose whole core relaxes, by 0.03 eV for O (2%; 8 molecules; 0.05 eV in the final-state part alone), 0.03 eV for F (3%; 8 molecules; 0.01 eV in the final-state part alone), 0.05 eV for C (1%; 10 molecules; 0.03 eV in the final-state part alone) and 0.29 eV for Mg (12%; 4 molecules; 0.07 eV in the final-state part alone). In tests on a few insulators and semiconductors, a line moved by 0.03 eV on average and 0.16 at most with the holes twice as far apart, at the same coverage (21 holes, in PBEsol); by 0.03 eV on average and 0.10 at most with a thicker slab (9 holes, in PBEsol); by 0.01 eV on average and 0.08 at most with a finer k-mesh (15 holes, in PBEsol); by 0.03 eV on average and 0.13 at most with a cutoff of 600 eV and exact projectors (9 holes, in r²SCAN). Between our thin slabs of one compound, the distance of the substrate's own lines from each other varies by up to about 0.4 eV (0.7 in SrTiO₃). No shift of a surface species from a free molecule was checked against measurements, and such a one also has the error of the face's vacuum level. The lines are for this coverage, and include the field of the species in the other cells. In three PBEsol tests outside metals, a quarter of the coverage moved a line by 0.14 to 0.37 eV, or 14 to 27% of the species' change to the vacuum level. A line also depends on its structure: bonds 0.02 Å shorter moved one molecule's Hf 4f by 0.22 eV.", "substrate": {"about": "Its own lines are of a hole on one atom near the clean slab's middle, which is only 2 Å under its outermost atoms, moved by their initial-state shifts to the mean of that element's atoms there.", "binding_energy_eV": {"Mg 2p3/2": {"r²SCAN": 53.14, "HSE06": 53.14, "PBEsol": 53.01}, "O 1s": {"r²SCAN": 533.87, "HSE06": 533.69, "PBEsol": 534.04}}, "electronic_permittivity_in_the_slab's_middle_in_r²SCAN": 3.1, "change_of_the_vacuum_level_from_the_clean_face's_in_r²SCAN_eV": 0.51}, "lines": [{"line": "O 1s", "atom": "O1", "which_is": "O in C5HF6O2, bonded to C, and to Mg of the surface", "atoms_like_it_with_itself": 2, "bond_lengths_ang": {"C": [1.24], "surface Mg": [2.24]}, "hydrogen_bonds": ["accepted from O, 1.97 Å from the H"], "height_over_the_clean_face's_outermost_heavy_atom_ang": 2.2, "doubt": "Its energy was slow to settle, probably as electrons drifted into a level that the hole pulls down. So every functional's value may include some or all of that transfer, and a measured line may be split, or lie higher. ", "binding_energy_eV": {"r²SCAN": 536.42, "HSE06": 536.37, "PBEsol": 536.42}, "shifts": [{"from": "the substrate's own line", "eV": {"r²SCAN": 2.55, "HSE06": 2.68, "PBEsol": 2.38}, "initial-state_part_in_r²SCAN_eV": 2.54, "final-state_part_in_r²SCAN_eV": 0.01}, {"from": "free Hhfac's O bonded to C", "eV": {"r²SCAN": -2.49, "HSE06": -2.54, "PBEsol": -2.53}, "initial-state_part_in_r²SCAN_eV": -1.31, "final-state_part_in_r²SCAN_eV": -1.18}], "in_r²SCAN": {"bader_charge_without_and_with_the_hole_e": [-1.23, -0.74], "species'_gain_of_bader_electrons_with_the_hole": 0.24, "correction_for_the_hole's_images_already_included_eV": 2.15}}, {"line": "F 1s", "atom": "F2", "which_is": "F in C5HF6O2, bonded to C", "atoms_like_it_with_itself": 6, "bond_lengths_ang": {"C": [1.36]}, "height_over_the_clean_face's_outermost_heavy_atom_ang": 2.5, "binding_energy_eV": {"r²SCAN": 693.02, "HSE06": 693.03, "PBEsol": 692.93}, "shifts": [{"from": "free Hhfac's F bonded to C (the mean of 6 such atoms, at 694.49 eV in r²SCAN, which lie from 694.41 to 694.63)", "eV": {"r²SCAN": -1.46, "HSE06": -1.5, "PBEsol": -1.51}, "initial-state_part_in_r²SCAN_eV": -0.33, "final-state_part_in_r²SCAN_eV": -1.13}], "in_r²SCAN": {"bader_charge_without_and_with_the_hole_e": [-0.69, 0.04], "species'_gain_of_bader_electrons_with_the_hole": 0.11, "range_of_the_like_atoms'_initial-state_shifts_from_this_one_eV": [-0.2, 0.02], "correction_for_the_hole's_images_already_included_eV": 2.24}}, {"line": "C 1s", "atom": "C3", "which_is": "C in C5HF6O2, bonded to O and 2 C", "atoms_like_it_with_itself": 2, "bond_lengths_ang": {"O": [1.24], "C": [1.41, 1.55]}, "height_over_the_clean_face's_outermost_heavy_atom_ang": 2.5, "rerun": "So r²SCAN and HSE06 were run again from r²SCAN's own ground state, which stops sooner, with less of that transfer, and those are the values here. Where a transfer is real, the first value may be the better one. PBEsol's correction for the images takes the new dipole too. At first r²SCAN gave 292.07 eV.", "doubt": "Its energy was slow to settle, probably as electrons drifted into a level that the hole pulls down. So every functional's value may include some or all of that transfer, and a measured line may be split, or lie higher. ", "binding_energy_eV": {"r²SCAN": 292.23, "HSE06": 292.5, "PBEsol": 292.07}, "shifts": [{"from": "free Hhfac's C bonded to O and 2 C (the mean of 2 such atoms, at 294.40 eV in r²SCAN, which lie from 294.33 to 294.47)", "eV": {"r²SCAN": -2.17, "HSE06": -2.11, "PBEsol": -2.24}, "initial-state_part_in_r²SCAN_eV": -0.86, "final-state_part_in_r²SCAN_eV": -1.31}], "in_r²SCAN": {"bader_charge_without_and_with_the_hole_e": [0.88, -0.21], "species'_gain_of_bader_electrons_with_the_hole": 0.32, "correction_for_the_hole's_images_already_included_eV": 2.15}}, {"line": "C 1s", "atom": "C4", "which_is": "C in C5HF6O2, bonded to 3 F and C", "atoms_like_it_with_itself": 2, "bond_lengths_ang": {"F": [1.34, 1.35, 1.36], "C": [1.55]}, "height_over_the_clean_face's_outermost_heavy_atom_ang": 2.9, "doubt": "Its energy was slow to settle, probably as electrons drifted into a level that the hole pulls down. So every functional's value may include some or all of that transfer, and a measured line may be split, or lie higher. ", "binding_energy_eV": {"r²SCAN": 297.18, "HSE06": 297.46, "PBEsol": 296.93}, "shifts": [{"from": "free Hhfac's C bonded to 3 F and C (the mean of 2 such atoms, at 298.93 eV in r²SCAN, which lie from 298.76 to 299.11)", "eV": {"r²SCAN": -1.75, "HSE06": -1.75, "PBEsol": -1.79}, "initial-state_part_in_r²SCAN_eV": -0.62, "final-state_part_in_r²SCAN_eV": -1.13}], "in_r²SCAN": {"bader_charge_without_and_with_the_hole_e": [1.81, 0.9], "species'_gain_of_bader_electrons_with_the_hole": 0.17, "correction_for_the_hole's_images_already_included_eV": 2.25}}, {"line": "C 1s", "atom": "C5", "which_is": "C in C5HF6O2, bonded to H and 2 C", "atoms_like_it_with_itself": 1, "bond_lengths_ang": {"H": [1.08], "C": [1.41, 1.41]}, "height_over_the_clean_face's_outermost_heavy_atom_ang": 2.7, "doubt": "Its energy was slow to settle, probably as electrons drifted into a level that the hole pulls down. So every functional's value may include some or all of that transfer, and a measured line may be split, or lie higher. ", "binding_energy_eV": {"r²SCAN": 289.49, "HSE06": 289.5, "PBEsol": 289.5}, "shifts": [{"from": "free Hhfac's C bonded to H and 2 C", "eV": {"r²SCAN": -2.3, "HSE06": -2.33, "PBEsol": -2.31}, "initial-state_part_in_r²SCAN_eV": -1.11, "final-state_part_in_r²SCAN_eV": -1.19}], "in_r²SCAN": {"bader_charge_without_and_with_the_hole_e": [-0.06, -1.25], "species'_gain_of_bader_electrons_with_the_hole": 0.21, "correction_for_the_hole's_images_already_included_eV": 2.21}}, {"line": "Mg 2p3/2", "atom": "Mg6", "which_is": "surface Mg bonded to 5 O, and to O of the species", "atoms_like_it_with_itself": 2, "bond_lengths_ang": {"O": [2.02, 2.1, 2.13, 2.17, 2.2], "species O": [2.24]}, "height_over_the_clean_face's_outermost_heavy_atom_ang": 0.1, "binding_energy_eV": {"r²SCAN": 54.02, "HSE06": 54.07, "PBEsol": 53.87}, "shifts": [{"from": "the substrate's own line", "eV": {"r²SCAN": 0.87, "HSE06": 0.92, "PBEsol": 0.86}, "initial-state_part_in_r²SCAN_eV": 0.66, "final-state_part_in_r²SCAN_eV": 0.21}], "in_r²SCAN": {"bader_charge_without_and_with_the_hole_e": [1.69, 2.29], "correction_for_the_hole's_images_already_included_eV": 1.95}}, {"line": "O 1s", "atom": "O7", "which_is": "surface O bonded to H and 5 Mg", "atoms_like_it_with_itself": 1, "bond_lengths_ang": {"H": [0.98], "Mg": [2.19, 2.2, 2.2, 2.2, 2.25]}, "hydrogen_bonds": ["donated to O, 1.95 Å from the H", "donated to O, 1.97 Å from the H"], "height_over_the_clean_face's_outermost_heavy_atom_ang": 0.0, "binding_energy_eV": {"r²SCAN": 536.4, "HSE06": 536.25, "PBEsol": 536.38}, "shifts": [{"from": "the substrate's own line", "eV": {"r²SCAN": 2.53, "HSE06": 2.55, "PBEsol": 2.34}, "initial-state_part_in_r²SCAN_eV": 2.0, "final-state_part_in_r²SCAN_eV": 0.53}], "in_r²SCAN": {"bader_charge_without_and_with_the_hole_e": [-1.56, -0.96], "correction_for_the_hole's_images_already_included_eV": 1.97}}], "agreement_of_the_functionals": {"shifts_whose_sign_they_agree_on": 8, "shifts_whose_sign_they_disagree_on": 0, "their_mean_span": "0.11 eV, or 5% of the shifts' mean size"}, "clean_face's_top_atoms'_binding_energies_in_r²SCAN_eV": ["O bonded to 5 Mg, 0.0 Å deep: 533.71", "Mg bonded to 5 O, 0.0 Å deep: 53.87"], "structure": {"about": "In Å, with z along the outward normal. The atoms with lines are numbered, and the rest of the species and the slab's nearest atoms follow.", "cell_ang": [[11.866, 0.0, 0.0], [0.0, 11.866, 0.0], [0.0, 0.0, 19.0]], "atoms": ["O1 0.00 0.00 0.00", "F2 -5.08 -0.32 0.31", "C3 -1.02 0.63 0.33", "C4 -4.29 -1.34 0.72", "C5 -2.34 0.18 0.48", "Mg6 0.68 0.26 -2.12", "O7 -0.86 -1.31 -2.15", "O -2.16 -2.17 0.00", "C -2.80 -1.15 0.34", "C -0.82 2.12 0.72", "F -1.85 2.92 0.31", "F 0.31 2.64 0.21", "F -0.75 2.25 2.05", "F -4.81 -2.48 0.22", "F -4.41 -1.42 2.05", "H -3.08 0.91 0.79", "H -0.85 -1.33 -1.18", "O 2.11 1.69 -2.20", "O 2.08 -1.31 -2.19", "O -0.90 1.67 -2.22", "O 0.59 0.18 -4.28", "Mg 0.68 -2.85 -2.26", "Mg -0.88 -1.29 -4.35", "Mg -2.43 -2.85 -2.12", "Mg -2.45 0.28 -2.25", "Mg 0.60 3.17 -2.20", "Mg -5.34 -2.77 -2.20", "Mg -2.37 3.18 -2.22", "Mg -5.35 0.20 -2.21", "O -3.84 -1.27 -2.22", "Mg 3.58 0.19 -2.23", "O -0.86 -4.25 -2.19", "Mg 2.08 1.68 -4.31", "O -2.35 -2.76 -4.28", "O 0.60 -2.77 -4.30", "O -2.35 0.18 -4.30", "Mg 2.09 -1.28 -4.30", "Mg -0.88 1.68 -4.30", "O -3.86 -4.28 -2.20", "O -0.88 4.65 -2.20"]}, "run_times": ["the ground state of a slab in VASP, in PBEsol and then r²SCAN and then HSE06, with its answer to a field (111 atoms): 890 s on 16 vCPUs (AMD EPYC).", "a core hole of a slab in VASP, in PBEsol and then r²SCAN and then HSE06, 7 runs (111 atoms): 409 to 671 s each on 16 vCPUs (AMD EPYC, Intel Xeon).", "a core hole of a slab in VASP, in r²SCAN and then HSE06 (111 atoms): 834 s on 16 vCPUs (AMD EPYC)."]}